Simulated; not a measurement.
{"material": "amorphous Zr₅₂Hf₂₆Y₂₂ oxide", "family": "amorphous high-κ oxides", "design": {"base": "Zr", "second": "Y", "second_percent": 22, "third": "Hf", "third_percent": 26, "fourth": null, "fourth_percent": 0, "nitrogen": 0}, "nominal_atomic_percent": {"Hf": 9.0, "O": 65.4, "Y": 7.61, "Zr": 17.99}, "method": "One cell of this glass, which learned potentials quenched from the melt and DFT then relaxed. One cell's values scatter about the glass's. Springs kept the hot anions from pairing. So fast a quench leaves more disorder than a real glass has, and the composition may really crystallise or unmix. VASP then calculated the cells in r²SCAN+rVV10 at one k-point, without spin. A cell counts as relaxed if no force is over 0.15 eV/Å. A learned potential proposes how the ions follow a strain or a field, and directions in which it slides are pinned. That can leave one cell's modulus a fifth too high. The moduli are Voigt's averages, an upper bound. Neighbours are counted within 1.32 times the cation's usual distance to its three nearest anions, and their means are over the cations. The mean bond length averages each kind of bond's median. The formation energy is from the elements' crystals and molecules, whose runs had their own cutoff and k-meshes, with no correction. The electrons' responses are plain r²SCAN's. The spectrum is of independent electrons on a finer mesh, with the empty bands raised by HSE06's shift. Tauc's line is fitted where α is 30,000 to 200,000 per cm, and no gap is given where it ends well below the cells' lowest transitions. The index is at 633 nm, from ε∞ in a finite field, with that spectrum's dispersion.", "check_against_measurements": {"summary": "Against measurements on dense films and bulk glasses of oxides and oxynitrides, this method's mean error, and its root-mean-square error in a change, were: density 1% low and 5% (45 cases); Young's modulus 18% low and 21% (29 cases); index 1% high and 3% (34 cases); dielectric constant κ 3% low and 37% (76 cases); Tauc gap 13% low and 23% (31 cases, and 1 with no value). Over amorphous materials of all sorts, they were 1% high and 2% for 50 bond lengths, and 1% high and 13% for 53 coordination numbers. No formation energy or thermal conductivity was compared.", "properties": {"density": {"bar": "met", "least_change_taken_as_resolved": "12%"}, "Young's modulus": {"bar": "missed, with an error in a change of 21% (23% among films), against a bar of 11% and 64% for predicting no change", "least_change_taken_as_resolved": "26%"}, "refractive index": {"bar": "missed, with an error in a change of 4.1% among films, against a bar of 3.5% and 19% for predicting no change", "least_change_taken_as_resolved": "7%"}, "dielectric constant κ": {"bar": "missed, with an error in a change of 37% (45% among films), against a bar of 15% and 90% for predicting no change", "least_change_taken_as_resolved": "57%"}, "Tauc gap": {"bar": "missed, with an error in a change of 23%, against a bar of 9% and 39% for predicting no change", "least_change_taken_as_resolved": "26%"}, "mean bond length": {"bar": "missed, with an error in a change of 2.7% among films, against a bar of 2% and 22% for predicting no change", "least_change_taken_as_resolved": "4%"}, "mean coordination number": {"bar": "missed, with an error in a change of 13% (15% among films), against a bar of 10% and 69% for predicting no change", "least_change_taken_as_resolved": "17%"}}}, "known_limit": "In the comparison with measurements, five of nine films with much La or Zr had a calculated κ of 1.6 to 1.8 times the measured one, though two of LaLuO₃ had a third too little. So a rise in κ that comes from adding either may not be real.", "atoms_in_the_cell": {"Hf": 9, "O": 63, "Y": 6, "Zr": 18}, "density_g_per_cm3": 6.455, "youngs_modulus_gpa": 130.591, "mean_coordination": 6.424, "mean_bond_length_angstrom": 2.164, "formation_energy_ev_per_atom": -3.732, "static_dielectric_constant": 23.231, "refractive_index": 2.114, "tauc_gap_ev": 5.449, "bulk_modulus_gpa": 125.113, "shear_modulus_gpa": 49.241, "electronic_dielectric_constant": 4.328, "hse06_gap_between_levels_at_gamma_ev": 5.33, "failures": [], "structure_from_the_learned_potential": {"cubic_cell_side_angstrom": 10.741, "positions_angstrom": {"Hf": [[5.683, 10.392, 5.974], [10.533, 9.296, 8.887], [10.716, 4.119, 9.54], [1.178, 3.876, 2.141], [5.959, 5.444, 1.624], [3.339, 0.314, 1.425], [5.534, 0.961, 8.916], [3.244, 5.265, 4.275], [10.13, 1.285, 4.518]], "O": [[10.566, 3.094, 0.612], [1.546, 7.967, 9.024], [7.239, 10.042, 1.546], [1.721, 2.771, 9.353], [10.03, 7.695, 2.322], [7.821, 4.76, 0.653], [10.0, 8.623, 10.672], [5.88, 1.678, 4.956], [2.637, 3.393, 3.595], [7.677, 3.26, 6.823], [5.432, 4.068, 0.324], [6.948, 7.203, 1.702], [10.106, 10.212, 3.553], [4.44, 6.768, 0.789], [4.558, 9.379, 1.585], [8.852, 4.404, 8.931], [8.156, 1.963, 3.865], [10.275, 8.495, 7.132], [4.22, 8.393, 9.65], [10.062, 2.474, 6.226], [8.757, 4.605, 4.573], [7.667, 1.881, 1.363], [6.761, 0.64, 7.286], [9.078, 0.108, 5.983], [1.822, 7.757, 1.245], [1.224, 0.675, 5.31], [3.896, 0.053, 5.071], [6.356, 5.733, 5.861], [0.315, 5.93, 10.255], [0.684, 8.154, 4.783], [6.228, 8.46, 6.495], [3.998, 0.89, 10.311], [6.544, 9.822, 4.211], [10.557, 2.699, 3.19], [6.063, 5.348, 8.512], [4.702, 1.295, 2.603], [2.403, 4.794, 0.827], [8.556, 7.511, 4.557], [6.781, 4.155, 2.976], [7.299, 7.51, 9.72], [3.645, 8.106, 4.314], [9.999, 5.048, 2.162], [10.153, 2.032, 8.887], [4.75, 3.958, 4.985], [0.531, 4.421, 7.631], [2.151, 2.041, 1.251], [1.758, 10.26, 0.236], [3.01, 5.813, 6.114], [1.158, 0.075, 8.577], [8.958, 10.506, 8.892], [3.186, 2.628, 6.501], [4.363, 10.629, 7.678], [10.07, 0.307, 0.849], [0.059, 5.746, 5.617], [6.404, 10.201, 9.944], [4.743, 6.128, 3.22], [5.092, 2.929, 8.74], [7.419, 1.888, 9.443], [3.133, 5.266, 8.988], [2.53, 8.851, 6.83], [8.727, 6.395, 7.279], [1.526, 5.694, 3.299], [2.179, 9.868, 2.789]], "Y": [[4.37, 4.518, 7.287], [1.246, 2.083, 7.262], [1.304, 6.901, 6.961], [9.105, 6.703, 0.543], [3.53, 3.293, 10.408], [6.331, 7.484, 4.435]], "Zr": [[10.191, 6.245, 3.807], [8.683, 3.415, 2.32], [5.941, 8.466, 0.206], [3.464, 7.883, 2.333], [3.844, 2.082, 4.688], [6.84, 3.745, 5.017], [2.266, 9.567, 4.948], [8.649, 1.447, 7.569], [0.757, 1.311, 10.492], [2.444, 6.534, 10.358], [9.627, 9.017, 5.241], [6.976, 6.947, 7.731], [8.142, 0.343, 0.074], [6.952, 3.917, 9.629], [2.962, 9.557, 8.701], [9.444, 4.613, 6.652], [6.662, 0.724, 2.969], [0.295, 9.308, 1.709]]}}, "structure_relaxed_by_dft": {"cubic_cell_side_angstrom": 10.721, "positions_angstrom": {"Hf": [[5.679, 10.369, 5.954], [10.514, 9.274, 8.861], [10.719, 4.131, 9.526], [1.184, 3.879, 2.138], [5.948, 5.417, 1.625], [3.323, 0.296, 1.422], [5.529, 0.946, 8.891], [3.248, 5.256, 4.28], [10.112, 1.295, 4.51]], "O": [[10.544, 3.104, 0.609], [1.534, 7.981, 9.016], [7.219, 10.012, 1.541], [1.72, 2.771, 9.335], [10.004, 7.685, 2.315], [7.8, 4.765, 0.656], [9.939, 8.643, 10.656], [5.868, 1.658, 4.932], [2.622, 3.388, 3.596], [7.643, 3.259, 6.827], [5.427, 4.008, 0.355], [6.921, 7.193, 1.726], [10.093, 10.2, 3.551], [4.426, 6.729, 0.796], [4.538, 9.345, 1.59], [8.846, 4.393, 8.931], [8.146, 1.975, 3.877], [10.246, 8.479, 7.104], [4.179, 8.343, 9.648], [10.034, 2.482, 6.211], [8.744, 4.604, 4.566], [7.665, 1.865, 1.365], [6.751, 0.648, 7.263], [9.069, 0.116, 5.975], [1.812, 7.747, 1.237], [1.258, 0.733, 5.269], [3.9, 0.032, 5.036], [6.335, 5.722, 5.862], [0.308, 5.961, 10.215], [0.664, 8.142, 4.766], [6.231, 8.448, 6.466], [3.948, 0.823, 10.239], [6.566, 9.799, 4.197], [10.542, 2.691, 3.168], [6.055, 5.342, 8.523], [4.688, 1.294, 2.577], [2.376, 4.786, 0.793], [8.536, 7.469, 4.545], [6.769, 4.143, 2.973], [7.285, 7.493, 9.71], [3.606, 8.065, 4.328], [10.001, 5.044, 2.15], [10.134, 2.04, 8.879], [4.742, 3.94, 4.969], [0.542, 4.413, 7.613], [2.154, 2.034, 1.242], [1.754, 10.23, 0.213], [3.004, 5.798, 6.116], [1.134, 0.089, 8.554], [8.941, 10.49, 8.864], [3.204, 2.612, 6.512], [4.37, 10.571, 7.657], [10.055, 0.325, 0.867], [0.083, 5.724, 5.602], [6.383, 10.168, 9.925], [4.737, 6.11, 3.218], [5.091, 2.916, 8.731], [7.405, 1.867, 9.438], [3.141, 5.256, 8.966], [2.496, 8.875, 6.834], [8.717, 6.386, 7.271], [1.547, 5.703, 3.281], [2.171, 9.855, 2.775]], "Y": [[4.383, 4.508, 7.274], [1.247, 2.096, 7.249], [1.31, 6.897, 6.95], [9.09, 6.696, 0.531], [3.526, 3.28, 10.385], [6.332, 7.463, 4.403]], "Zr": [[10.179, 6.241, 3.801], [8.679, 3.413, 2.308], [5.933, 8.436, 0.223], [3.441, 7.846, 2.344], [3.816, 2.069, 4.683], [6.832, 3.715, 5.005], [2.246, 9.554, 4.957], [8.633, 1.45, 7.557], [0.745, 1.316, 10.469], [2.465, 6.549, 10.321], [9.576, 8.999, 5.227], [6.956, 6.936, 7.705], [8.133, 0.319, 0.067], [6.943, 3.9, 9.613], [2.953, 9.585, 8.743], [9.436, 4.611, 6.635], [6.649, 0.731, 2.96], [0.288, 9.295, 1.706]]}}, "run_times": ["melt and quench on the learned potential PET-MAD-S 1.6 (with VASP's single points, to correct its pressure), 6 runs (96 to 101 atoms): 5,126 to 9,340 s each on 4 vCPUs (AMD EPYC, Intel Xeon).", "r²SCAN+rVV10 relaxation in VASP, 6 runs (96 to 101 atoms): 280 to 590 s each on 16 vCPUs (AMD EPYC, Intel Xeon).", "r²SCAN response to a field in VASP, 4 runs (96 to 101 atoms): 1,079 to 2,159 s each on 16 vCPUs (AMD EPYC, Intel Xeon).", "r²SCAN+rVV10 force constants in VASP, 4 runs (96 to 101 atoms): 342 to 514 s each on 16 vCPUs (AMD EPYC, Intel Xeon).", "r²SCAN+rVV10 elastic constants in VASP, 6 runs (96 to 101 atoms): 674 to 1,317 s each on 16 vCPUs (AMD EPYC, Intel Xeon).", "HSE06 levels in VASP, 4 runs (96 to 101 atoms): 209 to 471 s each on 16 vCPUs (AMD EPYC, Intel Xeon).", "r²SCAN optical spectrum in VASP, 4 runs (96 to 101 atoms): 516 to 1,154 s each on 16 vCPUs (AMD EPYC, Intel Xeon)."]}